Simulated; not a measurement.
{"formula": "K2Cr2O7", "space_group": "C2/c", "property": "band gap under pressure", "method": {"name": "r²SCAN, from cells of slightly less and more volume with the shape and atoms relaxed, at 0 K", "program": "dft", "known_error": "In our tests of r²SCAN on nine mostly stiff crystals without moments, the gap's dE/d ln V was on average 1.0 eV from the measured one and its dE/dP 7 meV per GPa, though a soft crystal's error per GPa can be many times that."}, "notes": ["The remaining notes are on the crystal's structure and ground state.", "In a chromate or an alkali metal's vanadate, the gap in r²SCAN can be too wide, as four were by 15 to 23% in our tests."], "caution": "Some of these results are doubtful; see the notes after them.", "structure": {"cell": {"a": 12.976, "b": 7.369, "c": 7.426, "beta": 91.89}, "sites": [["K", "8f", 0.146, 0.1447, 0.3624], ["Cr", "8f", 0.1033, 0.3264, 0.8684], ["O", "4e", 0, 0.5664, 0.25], ["O", "8f", 0.059, 0.1952, 0.022], ["O", "8f", 0.165, 0.2034, 0.7285], ["O", "8f", 0.1774, 0.5203, 0.4541]], "relaxed_in": "r²SCAN", "starting_structure": "a measured one from the Crystallography Open Database"}, "values": {"gap_slope_with_pressure_meV_per_GPa": -6.7, "gap_slope_with_log_volume_eV": 0.16, "least_direct_gap_slope_with_log_volume_eV": 0.11, "hydrostatic_bulk_modulus_GPa": 23.8}, "ground_state": {"method": "r²SCAN", "program": "dft", "energy_above_hull_meV_per_atom": 0, "band_gap_eV": 3.03, "magnetic_order": "none"}, "notes_on_the_results": {"notes": ["With 2% less and more volume (steps of 0.02 in ln V), and the shape and atoms relaxed, the pressure changes by +0.50 and −0.45 GPa, which is a bulk modulus of 23.8 GPa. Each 1% of volume changes a by 0.33%, b by 0.40% and c by 0.26%, and the angles too.", "The r²SCAN gap changes by −3 meV when squeezed and by +4 meV when stretched, so dE/d ln V is 0.16 eV and dE/dP is −6.7 meV per GPa.", "The least direct gap changes by −2 meV when squeezed and by +3 meV when stretched, so its dE/d ln V is 0.11 eV and its dE/dP is −4.6 meV per GPa.", "A slope of under 1 eV in the volume is within the method's error, so even its sign is unsure."]}, "run_times": {"this_property": ["r²SCAN relaxation in a fixed cell, 7 runs (22 atoms, 120 k-points): from 13 s (2 steps) to 25 s (5 steps) on 16 vCPUs (AMD EPYC), summing to 2.4 min.", "r²SCAN single point with band energies, 3 runs (22 atoms): from 8 s (3×3×3 k-mesh, bands at 46 k-points) to 10 s (36 k-points, bands at 46 k-points) on 16 vCPUs (AMD EPYC), summing to 26 s.", "Together these used 45 vCPU-minutes."]}}